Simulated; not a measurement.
{"formula": "AlCrS3", "space_group": "Pnma", "property": "phonon spectrum", "method": {"name": "harmonic phonons by finite displacements in r²SCAN", "program": "The DFT code for the forces and phonopy 4.13 for the interpolation, with our own scripts for the force constants and sums", "known_error": "In our tests of r²SCAN on magnetic insulators, mostly with a U, the highest optical frequency at Γ, without any longitudinal shift, was typically 1% from the measured one and at worst 35% (17 crystals), and the entropy, which lacks the spins' part, up to 22% too low (4)."}, "notes": ["The force constants are from frozen waves at 8 distinct wavevectors, on a superlattice that is at least 7 Å across.", "The LO–TO splitting is from Born charges and ε∞ found by perturbation theory with PBEsol+U, on the crystal as relaxed in PBEsol+U, with a U of 2.8 eV on Cr, so the longitudinal modes and the highest frequency are less sure than the rest.", "On a superlattice under 10 Å across the displacements may be off by 5% or more, since it has few of the long waves on which they rest.", "The sums over the modes are given whether or not the crystal survives to each temperature, and leave out anharmonicity, thermal expansion and the spins' part.", "An instability between the calculated wavevectors could be missed, as could a weak one to a uniform strain.", "The Debye temperature is that of a Debye spectrum with the same mean frequency, and can lie far from the usual one, which rests on the sound waves.", "The dispersion's lines are in the reciprocal axes of the conventional cell, and run from Γ up to the wave that doubles the primitive cell. A point with * is interpolated, which is least sure for the lowest branches, and can make a real mode imaginary. At ζ = 0 the longitudinal modes have their shift for that direction. On a superlattice under 10 Å across, a low mode with * can be off by half or more, as one was in our test of HfVGe.", "Wavevectors q are in the reciprocal axes of the conventional cell.", "The remaining notes are on the crystal's structure and ground state.", "r²SCAN can choose the wrong magnetic order, or give one to a crystal that really has none."], "caution": "The crystal's structure or ground state is in some doubt; see the notes after the results.", "structure": {"cell": {"a": 9.751, "b": 3.58, "c": 11.819}, "sites": [["Al", "4c", 0.2322, 0.25, 0.2046], ["Cr", "4c", 0.4045, 0.25, 0.8898], ["S", "4c", 0.2618, 0.25, 0.3917], ["S", "4c", 0.4045, 0.25, 0.6812], ["S", "4c", 0.4245, 0.25, 0.0962]], "relaxed_in": "r²SCAN", "starting_structure": "a guess, made by putting other elements into another crystal's structure, and relaxing or resizing it with learned potentials"}, "values": {"has_imaginary_modes": false, "highest_frequency_cm-1": 510, "optical_frequencies_at_gamma_cm-1": [44, 67, 77, 91, 94, 97, 98, 125, 128, 130, 132, 150, 158, 159, 168, 170, 176, 213, 238, 240, 242, 242, 247, 247, 247, 250, 263, 269, 274, 279, 283, 295, 296, 300, 303, 304, 309, 321, 322, 329, 333, 355, 362, 362, 372, 435, 435, 435, 435, 463, 464, 472, 475, 476, 478, 483, 509], "frequencies_at_zone_boundary_cm-1": {"q = (0, 0, 1/2)": [39, 39, 42, 42, 67, 67, 88, 88, 91, 91, 115, 115, 143, 143, 151, 151, 166, 166, 174, 174, 226, 226, 241, 241, 243, 243, 247, 247, 258, 258, 275, 275, 281, 281, 295, 295, 303, 303, 306, 306, 325, 325, 338, 338, 356, 356, 369, 369, 435, 435, 435, 435, 464, 464, 471, 471, 482, 482, 510, 510], "q = (1/2, 0, 1/2)": [40, 40, 45, 45, 75, 75, 80, 80, 84, 84, 134, 134, 147, 147, 151, 151, 163, 163, 166, 166, 216, 216, 244, 244, 244, 244, 249, 249, 260, 260, 268, 268, 286, 286, 295, 295, 303, 303, 306, 306, 329, 329, 330, 330, 358, 358, 368, 368, 435, 435, 435, 435, 465, 465, 471, 471, 486, 486, 508, 508], "q = (1/2, 0, 0)": [45, 45, 55, 55, 69, 69, 84, 84, 86, 86, 110, 110, 146, 146, 158, 158, 163, 163, 176, 176, 214, 214, 243, 243, 245, 245, 245, 245, 260, 260, 271, 271, 283, 283, 296, 296, 303, 303, 307, 307, 322, 322, 336, 336, 359, 359, 368, 368, 435, 435, 435, 435, 467, 467, 471, 471, 484, 484, 508, 508], "q = (0, 1/2, 0)": [130, 130, 139, 139, 142, 142, 147, 147, 160, 160, 161, 161, 183, 183, 199, 199, 210, 210, 222, 222, 229, 229, 234, 234, 243, 243, 244, 244, 275, 275, 282, 282, 290, 290, 293, 293, 298, 298, 298, 298, 306, 306, 306, 306, 372, 372, 375, 375, 448, 448, 449, 449, 456, 456, 458, 458, 467, 467, 470, 470], "q = (0, 1/2, 1/2)": [135, 135, 139, 139, 145, 145, 149, 149, 150, 150, 160, 160, 181, 181, 202, 202, 212, 212, 220, 220, 229, 229, 238, 238, 239, 239, 242, 242, 278, 278, 280, 280, 290, 290, 291, 291, 298, 298, 300, 300, 304, 304, 309, 309, 372, 372, 375, 375, 449, 449, 451, 451, 452, 452, 458, 458, 467, 467, 472, 472], "q = (1/2, 1/2, 0)": [137, 137, 137, 137, 146, 146, 146, 146, 156, 156, 156, 156, 190, 190, 190, 190, 217, 217, 217, 217, 233, 233, 233, 233, 243, 243, 243, 243, 277, 277, 277, 277, 291, 291, 291, 291, 300, 300, 300, 300, 307, 307, 307, 307, 373, 373, 373, 373, 449, 449, 449, 449, 456, 456, 456, 456, 469, 469, 469, 469], "q = (1/2, 1/2, 1/2)": [138, 138, 138, 138, 146, 146, 146, 146, 157, 157, 157, 157, 191, 191, 191, 191, 214, 214, 214, 214, 235, 235, 235, 235, 241, 241, 241, 241, 279, 279, 279, 279, 290, 290, 290, 290, 299, 299, 299, 299, 308, 308, 308, 308, 373, 373, 373, 373, 450, 450, 450, 450, 455, 455, 455, 455, 470, 470, 470, 470]}, "dispersion_cm-1": {"(ζ, 0, 0)": {"ζ = 0": [0, 0, 0, 44, 67, 77, 91, 94, 97, 98, 125, 128, 129, 132, 150, 158, 159, 168, 170, 176, 213, 238, 240, 242, 242, 247, 247, 247, 250, 263, 269, 279, 283, 283, 295, 296, 300, 303, 304, 309, 321, 322, 329, 339, 356, 362, 362, 373, 435, 435, 435, 435, 463, 472, 473, 475, 478, 483, 501, 509], "ζ = 1/4*": [24, 30, 37, 53, 61, 79, 87, 88, 89, 103, 111, 115, 137, 144, 155, 159, 164, 167, 167, 177, 212, 227, 241, 243, 243, 246, 246, 247, 255, 265, 266, 278, 280, 285, 295, 296, 303, 303, 304, 309, 321, 322, 332, 339, 357, 361, 364, 371, 435, 435, 435, 435, 464, 470, 471, 475, 479, 485, 503, 509], "ζ = 1/2": [45, 45, 55, 55, 69, 69, 84, 84, 86, 86, 110, 110, 146, 146, 158, 158, 163, 163, 176, 176, 214, 214, 243, 243, 245, 245, 245, 245, 260, 260, 271, 271, 283, 283, 296, 296, 303, 303, 307, 307, 322, 322, 336, 336, 359, 359, 368, 368, 435, 435, 435, 435, 467, 467, 471, 471, 484, 484, 508, 508]}, "(0, ζ, 0)": {"ζ = 0": [0, 0, 0, 44, 67, 77, 91, 94, 97, 98, 125, 128, 129, 132, 150, 158, 160, 168, 170, 176, 213, 238, 241, 242, 242, 247, 247, 247, 250, 263, 269, 274, 279, 283, 295, 296, 300, 303, 309, 321, 322, 324, 329, 333, 355, 362, 362, 373, 435, 435, 435, 463, 464, 464, 473, 475, 476, 478, 483, 509], "ζ = 1/4*": [75, 76, 85, 113, 118, 120, 124, 133, 134, 138, 141, 143, 164, 167, 168, 169, 207, 212, 216, 217, 219, 223, 229, 238, 247, 251, 251, 254, 258, 262, 267, 270, 282, 286, 290, 300, 301, 302, 304, 309, 313, 318, 320, 325, 358, 358, 364, 365, 447, 450, 452, 455, 459, 459, 463, 465, 468, 470, 470, 481], "ζ = 1/2": [130, 130, 139, 139, 142, 142, 147, 147, 160, 160, 161, 161, 183, 183, 199, 199, 210, 210, 222, 222, 229, 229, 234, 234, 243, 243, 244, 244, 275, 275, 282, 282, 290, 290, 293, 293, 298, 298, 298, 298, 306, 306, 306, 306, 372, 372, 375, 375, 448, 448, 449, 449, 456, 456, 458, 458, 467, 467, 470, 470]}, "(0, 0, ζ)": {"ζ = 0": [0, 0, 0, 44, 67, 77, 91, 94, 97, 98, 125, 128, 129, 132, 150, 158, 159, 168, 170, 176, 213, 238, 240, 242, 242, 247, 247, 249, 257, 263, 269, 274, 279, 283, 295, 296, 300, 303, 304, 310, 322, 329, 333, 336, 355, 362, 362, 373, 435, 435, 435, 435, 463, 464, 473, 475, 476, 483, 505, 509], "ζ = 1/4*": [20, 24, 33, 49, 56, 83, 87, 90, 93, 97, 115, 122, 135, 144, 150, 151, 163, 168, 170, 178, 216, 238, 240, 240, 242, 247, 247, 247, 256, 261, 272, 275, 279, 283, 295, 296, 302, 303, 303, 309, 323, 327, 336, 337, 355, 358, 365, 372, 435, 435, 435, 435, 464, 464, 470, 474, 479, 483, 507, 510], "ζ = 1/2": [39, 39, 42, 42, 67, 67, 88, 88, 91, 91, 115, 115, 143, 143, 151, 151, 166, 166, 174, 174, 226, 226, 241, 241, 243, 243, 247, 247, 258, 258, 275, 275, 281, 281, 295, 295, 303, 303, 306, 306, 325, 325, 338, 338, 356, 356, 369, 369, 435, 435, 435, 435, 464, 464, 471, 471, 482, 482, 510, 510]}}, "density_of_states": {"bin_width_cm-1": 40, "percent_of_modes": [0, 3, 6, 12, 7, 10, 14, 17, 5, 5, 1, 17, 2]}, "mean_frequency_cm-1": 275, "mean_frequency_by_element_cm-1": {"Al": 335, "Cr": 232, "S": 269}, "debye_temperature_of_the_mean_frequency_K": 527, "widest_gap_cm-1": 60, "branch_groups": [{"branches": 44, "range_cm-1": [0, 339], "kinetic_energy_percent": {"S": 62, "Cr": 26, "Al": 12}}, {"branches": 4, "range_cm-1": [355, 375], "kinetic_energy_percent": {"S": 91}}, {"branches": 12, "range_cm-1": [435, 510], "kinetic_energy_percent": {"Al": 56, "S": 42}}], "zero_point_energy_meV_per_atom": 51.1, "vibrational_free_energy_meV_per_atom": {"50 K": 51, "100 K": 49, "200 K": 39, "298 K": 19, "600 K": -80, "1000 K": -269}, "vibrational_entropy_J_per_K_mol_atoms": {"50 K": 1.3, "100 K": 5.4, "200 K": 15.0, "298 K": 22.9, "600 K": 38.9, "1000 K": 51.3}, "isochoric_heat_capacity_J_per_K_mol_atoms": {"50 K": 3.0, "100 K": 9.5, "200 K": 17.9, "298 K": 21.2, "600 K": 23.9, "1000 K": 24.6}, "isochoric_specific_heat_at_298_K_J_per_g_K": 0.606, "mean_on_site_force_constant_N_per_m": {"Al": 215, "Cr": 189, "S": 159}, "rms_displacement_along_one_axis_at_298_K_Å": {"Al": 0.097, "Cr": 0.083, "S": 0.092}, "rms_displacement_along_one_axis_at_0_K_Å": {"Al": 0.052, "Cr": 0.042, "S": 0.05}, "rms_displacement_by_axis_at_298_K_Å": {"Al": {"a": 0.103, "b": 0.087, "c": 0.099}, "Cr": {"a": 0.088, "b": 0.077, "c": 0.084}, "S": {"a": 0.096, "b": 0.086, "c": 0.094}}}, "ground_state": {"method": "r²SCAN", "program": "dft", "energy_above_hull_meV_per_atom": 0, "magnetic_order": "antiferromagnetic"}, "notes_on_the_results": {"notes": ["The optical frequencies at Γ are without the shift of the longitudinal modes, which takes none above the highest.", "The zone's boundary is listed only where a wave doubles the cell. The softest mode there has 54% of its kinetic energy on S, 31% on Cr and 15% on Al, and moves the atoms mostly along b.", "The forces are those of its calculated antiferromagnetic order at 0 K.", "The remaining notes are on the crystal's structure and ground state.", "Without a U, the gap in r²SCAN of a compound with moments on an open d shell can be several times too narrow."]}, "run_times": {"this_property": ["r²SCAN single point, 83 runs (spin-polarised): from 15 s (20 atoms, 64 k-points) to 2.1 min (40 atoms, 32 k-points) on 16 vCPUs, summing to 61 min.", "PBEsol+U single point (20 atoms, 24 k-points, spin-polarised): 14 s on 4 vCPUs (AMD EPYC).", "PBEsol+U single point (20 atoms, 96 k-points, spin-polarised): 11 s on 16 vCPUs (AMD EPYC).", "PBEsol+U relaxation (20 atoms, 24 k-points, spin-polarised, 6 steps): 11 s on 16 vCPUs (AMD EPYC).", "PBEsol+U single point with band energies, 3 runs (20 atoms, 96 k-points, spin-polarised): from 17 s (bands at 60 k-points) to 23 s (bands at 84 k-points) on 16 vCPUs (AMD EPYC), summing to 62 s.", "PBEsol+U DFPT permittivity and Born charges with their ground state (20 atoms, 40 k-points, further k-points of its own for the field's response, spin-polarised): 1.7 min on 16 vCPUs (AMD EPYC).", "phonopy, phonon spectrum and thermal properties from given force constants (20 atoms): 6 s on 4 vCPUs (Intel Xeon).", "phonopy, phonon density of states from given force constants (20 atoms): 2 s on 4 vCPUs (Intel Xeon).", "phonopy, phonon dispersion from given force constants (20 atoms): 2 s on 4 vCPUs (Intel Xeon).", "Together these used 17 vCPU-hours."]}}